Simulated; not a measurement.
{"formula": "K2Fe2CrSe4", "space_group": "C2/m", "property": "magnetic ground state among collinear orders", "method": {"name": "r²SCAN", "program": "dft", "known_error": "On insulators without a U in our tests, it told rightly whether a magnet has a net moment or is an antiferromagnet in 124 of 135, missed measured ordered moments by 0.4 μB on average, and gave an order to 9 of 22 that really have none. Its competing phases and elements may have used any of our builds. Put on one zero, their energies agreed within 0.13 meV per atom in nine of ten, but about one magnetic run in fifty ended in another state."}, "notes": ["The moments are spins alone, and a site's is that within a sphere whose radius is about 0.4 of its atom's shortest bond.", "A label such as Se1 counts that element's sites, in the structure's order.", "r²SCAN's large moments can open a gap in a chalcogenide or pnictide of Fe, Co or Ni that is really a metal, as FeSe is, though a real gap may also be over twice as wide.", "r²SCAN puts the magnetic metals Cr, Fe and Co too low in energy beside many of their compounds, so this crystal's energy above the hull may be too high."], "caution": "Some of these results are doubtful; see the notes after them.", "values": {"magnetic_order": "antiferromagnetic", "kind_of_order_is_decided_in_this_method": false, "net_moment_μB_per_formula_unit": 0.0, "site_moments_μB": {"Fe": [3.31, -3.31], "Cr": [3.44, -3.44], "Se1": [0.14, -0.14], "Se2": [0.11, -0.11]}, "list_of_orders": [{"order": "the ground state's order (spins opposed in none of the Fe–Fe pairs at 2.69 Å, all of the Cr–Fe pairs at 3.41 Å and none at 7.54 Å)", "energy_meV_per_magnetic_atom": -174}, {"order": "Cr opposed to Fe (spins opposed in none of the Fe–Fe pairs at 2.69 Å, all of the Cr–Fe pairs at 3.41 Å and all at 7.54 Å)", "energy_meV_per_magnetic_atom": -173}, {"order": "spins opposed in half of the Fe–Fe pairs at 2.69 Å, half of the Cr–Fe pairs at 3.41 Å and half at 7.54 Å", "energy_meV_per_magnetic_atom": -41}, {"order": "parallel spins", "energy_meV_per_magnetic_atom": 0}, {"order": "spins opposed in all of the Fe–Fe pairs at 2.69 Å, all of the Cr–Fe pairs at 3.41 Å and all at 7.54 Å", "energy_meV_per_magnetic_atom": 8.1}]}, "structure": {"cell": {"a": 15.052, "b": 3.826, "c": 7.741, "beta": 108.4}, "sites": [["K", "4i", 0.1236, 0, 0.5408], ["Fe", "4i", 0.3142, 0, 0.0081], ["Cr", "2a", 0, 0, 0], ["Se", "4i", 0.2069, 0, 0.201], ["Se", "4i", 0.4766, 0, 0.2095]], "relaxed_in": "r²SCAN", "starting_structure": "a calculated one from the Alexandria database"}, "ground_state": {"method": "r²SCAN", "program": "dft", "energy_above_hull_meV_per_atom": 41}, "notes_on_the_results": {"notes": ["By their coarse meshes of k-points, the list's energies can be several meV off.", "The magnetic order is undecided, since the lowest states are too close to rank with confidence. One of them has a net moment of 4.0 μB per formula unit, and the values are for another. Spins are parallel out to 2.69 Å, and opposed in all of the Cr–Fe pairs at 3.41 Å and in none of the Cr–Cr pairs at 3.83 Å.", "This is the lowest state found from 19 collinear starts. The list's distances and energies, per Fe or Cr atom, are from rougher runs with fewer k-points, on one structure close to the final one. With the two compared states relaxed and with the full k-points, this state lies 131 meV per Fe or Cr atom below parallel spins. The list leaves out further states, from −1.6 up."]}}